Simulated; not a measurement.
{"formula": "Lu5Si3", "space_group": "P6_3/mcm", "property": "an error bar on a formation energy", "method": {"name": "BEEF-vdW's ensemble, starting from the crystal as relaxed in r²SCAN", "program": "VASP 6.6.1", "settings": {"compare": "elements"}, "run_in": "BEEF-vdW", "as_run": ["Energies in BEEF-vdW, by VASP. Each spread is one standard deviation over its ensemble of functionals, with the structures and densities held.", "The crystal was relaxed again in BEEF-vdW, and its volume grew by 1.2%."], "by_quantity": ["formation energy: BEEF-vdW, with its ensemble's spread"], "in_general": "The crystal, its elements and competing phases are relaxed in BEEF-vdW, which has an ensemble of variants (Wellendorff et al., 2012). All variants are GGAs with the same dispersion, so their spread misses shared errors. Of our 124 nonmagnetic compounds, 65% had a measured enthalpy within one spread. BEEF-vdW's formation enthalpies averaged 0.18 eV per atom too shallow for insulators, 0.12 for carbides, nitrides and borides, and about right for intermetallics. VASP gives the energies, their parts, forces and stresses, and ASE makes the ensemble's members from the parts. Our own scripts step the structures to their minima, take differences between phases, and work out the members' spread and shares."}, "notes": ["Energies in BEEF-vdW, by VASP. Each spread is one standard deviation over its ensemble of functionals, with the structures and densities held.", "It wasn't set against any competing phase."], "structure": {"cell": {"a": 8.187, "c": 6.13}, "sites": [["Lu", "4d", "1/3", "2/3", 0], ["Lu", "6g", 0.2419, 0, 0.25], ["Si", "6g", 0.6056, 0, 0.25]], "relaxed_in": "r²SCAN", "starting_structure": "a measured one from the Crystallography Open Database"}, "values": {"formation_energy_in_BEEF-vdW_in_eV_per_atom": -0.666, "spread_of_the_formation_energy_over_BEEF-vdW's_ensemble_in_eV_per_atom": 0.111}, "notes_on_the_results": {"notes": ["The crystal was relaxed again in BEEF-vdW, and its volume grew by 1.2%.", "Formation energy: −0.666 eV per atom, with a spread of 0.111, from hcp Lu (space group P6_3/mmc) and Si (space group Fd-3m)."], "on_the_method": {"uncertainty_of_the_calculation": {"formation energy": "0.11 eV per atom"}}}, "run_times": {"this_calculation": ["VASP, BEEF-vdW single point, 2 runs (16 atoms): 49 s (3×3×3 k-mesh, light settings) and 1.9 min (175 k-points) on 32 vCPUs (AMD EPYC).", "The learned potential PET-OMat, finite-difference Hessian to precondition DFT's relaxation (16 atoms): 13 s on 4 vCPUs (AMD EPYC).", "VASP, BEEF-vdW relaxation (16 atoms, 80 k-points, 5 steps): 5.3 min on 32 vCPUs (AMD EPYC).", "VASP, BEEF-vdW single point with its error ensemble (16 atoms, 175 k-points): 2.0 min on 32 vCPUs (AMD EPYC).", "VASP, BEEF-vdW single point with its error ensemble, 2 runs (2 atoms): 25 s (8×8×8 k-mesh) and 73 s (2,250 k-points) on 16 vCPUs (AMD EPYC).", "Together these used 5.7 vCPU-hours."]}}